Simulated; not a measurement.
{"formula": "CaSb3O(PO4)3", "space_group": "P2_1/m", "property": "orbital make-up of the electronic states", "method": {"name": "r²SCAN, with Löwdin's projections of the states", "program": "our DFT code", "known_error": "In our tests on 61 crystals, our DFT code and VASP agreed within 0.05 eV on a centre and 1 point on a share nine times in ten, but another choice of orbitals often changes a share by 10 to 60% of itself, and typically moves a centre by 0.1 eV, or by 0.3 for an early metal's d and 0.7 for a metal's p."}, "notes": ["Our DFT code projects the states on free atoms' orbitals, made orthogonal by Löwdin's method, and our own script averages over energy, so counts and shares are approximate.", "A shell's centre is the mean energy of the middle 80% of its filled states, over all its element's atoms, and its marks are the means around their 10% and 90% points. Its count includes its share of the bonds, so a formally empty shell has one too.", "What a shell has below the lowest energy that is counted, as in the 2s bands of N, O and F, is left out, so its count can be short.", "Energies are from the valence-band top, and states are counted down to −12 eV, or −17 for Sb 5s. A shell may have gaps between its marks, so its centre is a mean and needn't be a level. Weight in a distant band can pull a mark far out, and the centre too.", "The shares of the highest filled and the lowest empty state are means over any states that are degenerate with them. Those within 0.3 eV can differ, since a flatter band nearby can outweigh that state.", "The rest of the states lies in shells that aren't named, such as most elements' outer s, or in no orbital, as between the atoms. Most metals' empty p shells aren't projected on, so their neighbours' counts and shares take in part of that weight.", "The empty d shell of Ca is projected on for the shares, and not for the counts.", "The d shell of Ca is wide enough to take in part of the neighbours' states, so its weight in the filled states can be too high.", "These states are calculated without spin–orbit coupling, which would split Sb 5p.", "The remaining notes are on the crystal's structure and ground state.", "The gap in r²SCAN is typically 20 to 30% too narrow, by our tests."], "caution": "The crystal's structure or ground state is in some doubt; see the notes after the results.", "structure": {"cell": {"a": 8.326, "b": 6.89, "c": 10.958, "beta": 104.79}, "sites": [["Ca", "2e", 0.3789, 0.25, 0.8046], ["Sb", "2a", 0, 0, 0], ["Sb", "2e", 0.3449, 0.25, 0.2453], ["Sb", "2e", 0.7482, 0.25, 0.4304], ["P", "2e", 0.1742, 0.25, 0.5111], ["P", "2e", 0.6903, 0.25, 0.0941], ["P", "2e", 0.7532, 0.25, 0.7445], ["O", "2e", -0.0103, 0.25, 0.4384], ["O", "2e", 0.1279, 0.25, 0.1244], ["O", "2e", 0.2724, 0.25, 0.4098], ["O", "2e", 0.515, 0.25, 0.0085], ["O", "2e", 0.6854, 0.25, 0.2342], ["O", "2e", 0.8352, 0.25, 0.6359], ["O", "2e", 0.9024, 0.25, 0.8642], ["O", "4f", 0.2199, 0.5587, 0.9232], ["O", "4f", 0.224, 0.0744, 0.6003], ["O", "4f", 0.3609, 0.5751, 0.2509]], "relaxed_in": "r²SCAN", "starting_structure": "a calculated one from the Materials Project"}, "values": {"filled_shells": {"Sb 5s": {"electrons_per_atom": 1.7, "centre_eV": -6.62, "lower_mark_eV": -11.4, "upper_mark_eV": -0.7}, "Sb 5p": {"electrons_per_atom": 1.4, "centre_eV": -5.81, "lower_mark_eV": -9.1, "upper_mark_eV": -1.9}, "P 3p": {"electrons_per_atom": 1.1, "centre_eV": -6.63, "lower_mark_eV": -8.8, "upper_mark_eV": -4.0}, "O 2p": {"electrons_per_atom": 5.0, "centre_eV": -4.51, "lower_mark_eV": -8.4, "upper_mark_eV": -2.1}}, "shares_within_0.3_eV_of_the_valence_band_top_percent": {"O 2p": 60, "Sb 5s": 31, "Sb 5p": 3, "P 3p": 2, "the rest": 4}, "shares_within_0.3_eV_of_the_conduction_band_bottom_percent": {"Sb 5p": 69, "O 2p": 10, "Sb 5s": 2, "P 3p": 1, "the rest": 17}, "shares_of_the_highest_filled_state_percent": {"O 2p": 62, "Sb 5s": 31, "P 3p": 2, "Sb 5p": 1, "Ca 3d": 1, "the rest": 4}, "shares_of_the_lowest_empty_state_percent": {"Sb 5p": 73, "O 2p": 7, "P 3p": 1, "Sb 5s": 1, "the rest": 18}}, "ground_state": {"method": "r²SCAN", "program": "our DFT code", "energy_above_hull_meV_per_atom": 138, "magnetic_order": "none"}, "notes_on_the_results": {"notes": ["The remaining notes are on the crystal's structure and ground state.", "Started from a learned potential's guess instead, DFT relaxes the crystal into another form, with space group P2_1/m and 15.20 Å³ per atom, which is 39 meV per atom lower, and which the energy above the hull doesn't count."]}, "run_times": {"this_property": ["Our DFT code, r²SCAN single point with density of states, 2 runs (40 atoms, 36 k-points, 336-point k-mesh for the density of states): 89 s to 1.9 min each on 16 vCPUs (AMD EPYC).", "Of these, the runs added for the analysis of the shells (methods run: r²SCAN) used 30 vCPU-minutes.", "Of these, the runs added for the analysis of the band edges (methods run: r²SCAN) used 24 vCPU-minutes.", "A calculation may also rest on runs that weren't added for it."]}}